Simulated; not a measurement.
{"material": "β-Al₀.₂₅In₀.₅Ga₁.₂₅O₃/β-Ga₂O₃ on β-Ga₂O₃(010)", "family": "junctions of β-Ga₂O₃'s alloys", "design": {"substrate": "beta-Ga2O3", "face": "010", "first": "beta-Al0.25In0.5Ga1.25O3", "second": "beta-Ga2O3"}, "junction": "β-Al₀.₂₅In₀.₅Ga₁.₂₅O₃/β-Ga₂O₃ on β-Ga₂O₃(010)", "structure": "β-gallia", "substrate": "β-Ga₂O₃", "face": "(010)", "method": {"program": "dft", "version": "0.2.0 for most permittivities and relaxations of superlattices", "settings": "PAW at 520 eV. Each layer is relaxed in r²SCAN as a strained bulk crystal. Its band edges are those of a dielectric-dependent hybrid, which is PBE0 with its share of exact exchange set once to the inverse of the layer's electronic permittivity in r²SCAN. r²SCAN adds the shifts from a finer k-mesh and from spin–orbit coupling. The potentials at the atoms of an r²SCAN superlattice line up the two layers, whose middles are held while the interfaces relax, and the barriers are the mean of its two interfaces'."}, "check_against_measurements": {"summary": "The barrier for electrons was compared with 10 measured junctions of β-(Al,Ga)₂O₃ on β-Ga₂O₃ (Bhuiyan et al., 2020, 2021 and 2023; Wakabayashi et al., 2018), each a valence offset from photoemission plus measured gaps, with up to 52% Al, which was rounded to eighths. Its mean error was 0.07 eV in a value and 0.12 eV in a change between two junctions, but nine of the ten come from one laboratory and are uncertain by 0.15 to 0.2 eV, and four are on (100), which isn't offered here since its calculated value depends by up to 0.2 eV on where the alloy's cell is cut. The barrier for holes, on which the type of alignment rests, failed its check, and the face's effect, alloys with In or more Al, other substrates and the gaps are unchecked.", "properties": {"barrier for electrons": {"bar": "met", "least_change_taken_as_resolved": "0.2 eV"}}, "failed": {"barrier for holes": "an error in a change of 0.133 eV, against a bar of 0.06 and 0.125 for predicting no change"}}, "warnings": "An alloy is one small ordered cell, the interfaces are undoped, and the atoms don't vibrate. Whether a layer could be grown, or would relax its strain, separate or take another structure, is untested.", "definitions": "The barrier for electrons is the second layer's conduction edge less the first's, and that for holes is the first's valence edge less the second's. Of the four methods, the last is the result, and the only one that the check against measurements speaks of. The substrate only sets the lattice in the plane. Strain is positive under tension, against a lattice that in an alloy is interpolated linearly between calculated ones.", "barriers_from_the_first_layer_into_the_second_eV": {"r²SCAN": {"electrons": 0.273, "holes": 0.162}, "HSE06": {"electrons": 0.316, "holes": 0.178}, "dielectric-dependent hybrid": {"electrons": 0.306, "holes": 0.154}, "that hybrid with spin–orbit coupling": {"electrons": 0.306, "holes": 0.153}}, "calculated_alignment": "straddling (type I)", "layers": [{"material": "β-Al₀.₂₅In₀.₅Ga₁.₂₅O₃", "is_an_ordered_model_of_an_alloy": true, "strains_along_the_cell_vectors_in_the_plane_percent": [-1.38, -2.45], "principal_strains_in_the_plane_percent": [-3.1, -1.11], "strain_along_the_growth_percent": 1.56, "mean_bonds_A": {"In–O": 2.13, "Al–O": 1.965, "Ga–O": 2.013, "Ga–O in tetrahedra": 1.839}, "electronic_permittivity_r2scan": 3.72, "share_of_exact_exchange": 0.269, "orbitals_of_the_edges_r2scan": {"valence": {"O 2p": 0.985, "Ga 3d": 0.011}, "conduction": {"O 2s": 0.292, "O 2p": 0.061, "In 5s": 0.196, "In 5p": 0.008, "Al 3s": 0.04, "Ga 4s": 0.389, "Ga 4p": 0.012}}, "gap_eV": {"r²SCAN": 2.587, "HSE06": 3.676, "dielectric-dependent hybrid": 4.58, "that hybrid with spin–orbit coupling": 4.582}, "structure_before_relaxing_A": {"symbols": ["O", "O", "O", "O", "O", "O", "O", "O", "O", "O", "O", "O", "In", "In", "Al", "Ga", "Ga", "Ga", "Ga", "Ga"], "cell": [[5.809, 0.0, 0.0], [-2.925066, 11.899769, 0.0], [0.0, 0.0, 3.157062]], "positions": [[0.156354, 1.963462, 0.0], [2.764431, 2.05866, 0.0], [0.04208, 5.902285, 0.0], [2.841854, 5.997484, 0.0], [0.119503, 9.841109, 0.0], [2.72758, 9.936307, 0.0], [4.304387, 0.047599, 1.578531], [1.582036, 3.891225, 1.578531], [4.190113, 3.986423, 1.578531], [-1.306179, 7.913346, 1.578531], [1.301898, 8.008545, 1.578531], [-1.420453, 11.85217, 1.578531], [2.990452, 4.045922, 0.0], [-0.106518, 7.853848, 0.0], [1.356015, 1.903963, 1.578531], [1.527919, 9.995806, 1.578531], [4.354899, 1.070979, 0.0], [-1.470965, 10.82879, 0.0], [-0.008432, 4.878905, 1.578531], [2.892366, 7.020864, 1.578531]]}, "structure_after_relaxing_A": {"symbols": ["O", "O", "O", "O", "O", "O", "O", "O", "O", "O", "O", "O", "In", "In", "Al", "Ga", "Ga", "Ga", "Ga", "Ga"], "cell": [[5.809, 0.0, 0.0], [-2.925066, 11.899769, 0.0], [0.0, 0.0, 3.165765]], "positions": [[0.203464, 1.845783, -0.0], [2.67586, 1.873616, 0.0], [0.049843, 5.74516, -0.0], [2.825002, 6.118782, 0.0], [0.179458, 10.02687, -0.0], [2.751245, 10.048528, -0.0], [4.339961, 0.11527, 1.582882], [1.483257, 3.700347, 1.582882], [4.283417, 3.840409, 1.582882], [-1.41233, 8.013077, 1.582882], [1.376556, 8.134524, 1.582882], [-1.459439, 11.873457, 1.582882], [2.944301, 4.003379, 0.0], [-0.081469, 7.884607, -0.0], [1.30467, 1.785459, 1.582882], [1.595114, 10.135021, 1.582882], [4.351385, 1.062431, 0.0], [-1.442604, 10.926703, -0.0], [0.000137, 4.782432, 1.582882], [2.871512, 7.081836, 1.582882]]}}, {"material": "β-Ga₂O₃", "is_an_ordered_model_of_an_alloy": false, "strains_along_the_cell_vectors_in_the_plane_percent": [0.0, 0.0], "principal_strains_in_the_plane_percent": [0.0, 0.0], "strain_along_the_growth_percent": -0.0, "mean_bonds_A": {"Ga–O": 1.998, "Ga–O in tetrahedra": 1.844}, "electronic_permittivity_r2scan": 3.77, "share_of_exact_exchange": 0.265, "orbitals_of_the_edges_r2scan": {"valence": {"O 2p": 0.986, "Ga 4p": 0.005, "Ga 3d": 0.007}, "conduction": {"O 2s": 0.318, "O 2p": 0.009, "Ga 4s": 0.66, "Ga 4p": 0.012}}, "gap_eV": {"r²SCAN": 3.023, "HSE06": 4.17, "dielectric-dependent hybrid": 5.04, "that hybrid with spin–orbit coupling": 5.041}, "structure_before_relaxing_A": {"symbols": ["O", "O", "O", "O", "O", "O", "O", "O", "O", "O", "O", "O", "Ga", "Ga", "Ga", "Ga", "Ga", "Ga", "Ga", "Ga"], "cell": [[5.809, 0.0, 0.0], [-2.925066, 11.899769, 0.0], [0.0, 0.0, 3.039]], "positions": [[0.156354, 1.963462, 0.0], [2.764431, 2.05866, 0.0], [0.04208, 5.902285, 0.0], [2.841854, 5.997484, 0.0], [0.119503, 9.841109, 0.0], [2.72758, 9.936307, 0.0], [4.304387, 0.047599, 1.5195], [1.582036, 3.891225, 1.5195], [4.190113, 3.986423, 1.5195], [-1.306179, 7.913346, 1.5195], [1.301898, 8.008545, 1.5195], [-1.420453, 11.85217, 1.5195], [2.990452, 4.045922, 0.0], [-0.106518, 7.853848, 0.0], [1.356015, 1.903963, 1.5195], [1.527919, 9.995806, 1.5195], [4.354899, 1.070979, 0.0], [-1.470965, 10.82879, 0.0], [-0.008432, 4.878905, 1.5195], [2.892366, 7.020864, 1.5195]]}, "structure_after_relaxing_A": {"symbols": ["O", "O", "O", "O", "O", "O", "O", "O", "O", "O", "O", "O", "Ga", "Ga", "Ga", "Ga", "Ga", "Ga", "Ga", "Ga"], "cell": [[5.809, 0.0, 0.0], [-2.925066, 11.899769, 0.0], [0.0, 0.0, 3.038931]], "positions": [[0.15384, 1.95406, 0.0], [2.766487, 2.062662, 0.0], [0.036774, 5.905395, 0.0], [2.84716, 5.994374, 0.0], [0.117447, 9.837107, 0.0], [2.730094, 9.945709, 0.0], [4.309693, 0.04449, 1.519465], [1.57998, 3.887223, 1.519465], [4.192627, 3.995825, 1.519465], [-1.308693, 7.903944, 1.519465], [1.303954, 8.012546, 1.519465], [-1.425759, 11.855279, 1.519465], [2.983887, 4.061075, 0.0], [-0.099953, 7.838694, 0.0], [1.36258, 1.88881, 1.519465], [1.521354, 10.01096, 1.519465], [4.352297, 1.077577, 0.0], [-1.468363, 10.822192, 0.0], [-0.00583, 4.872308, 1.519465], [2.889764, 7.027461, 1.519465]]}}], "superlattice": {"thicknesses_A": {"β-Al₀.₂₅In₀.₅Ga₁.₂₅O₃": 11.1, "β-Ga₂O₃": 10.6}, "atoms_held": [2, 5, 9, 12, 16, 19, 22, 25, 29, 32, 36, 39, 44, 47, 50, 53, 58, 61, 64, 67, 71, 74, 78, 81, 85, 88, 93, 96, 100, 103, 107, 110, 113, 116, 121, 124, 127, 130, 135, 138], "structure_before_relaxing_A": {"symbols": ["O", "O", "O", "O", "O", "O", "O", "O", "O", "O", "O", "O", "O", "O", "O", "O", "O", "O", "O", "O", "O", "O", "O", "O", "O", "O", "O", "O", "O", "O", "O", "O", "O", "O", "O", "O", "O", "O", "O", "O", "O", "O", "In", "In", "In", "In", "In", "In", "In", "Al", "Al", "Al", "Ga", "Ga", "Ga", "Ga", "Ga", "Ga", "Ga", "Ga", "Ga", "Ga", "Ga", "Ga", "Ga", "Ga", "Ga", "Ga", "Ga", "Ga", "O", "O", "O", "O", "O", "O", "O", "O", "O", "O", "O", "O", "O", "O", "O", "O", "O", "O", "O", "O", "O", "O", "O", "O", "O", "O", "O", "O", "O", "O", "O", "O", "O", "O", "O", "O", "O", "O", "O", "O", "O", "O", "Ga", "Ga", "Ga", "Ga", "Ga", "Ga", "Ga", "Ga", "Ga", "Ga", "Ga", "Ga", "Ga", "Ga", "Ga", "Ga", "Ga", "Ga", "Ga", "Ga", "Ga", "Ga", "Ga", "Ga", "Ga", "Ga", "Ga", "Ga"], "cell": [[5.809, 0.0, 0.0], [-2.925066, 11.899769, 0.0], [0.0, 0.0, 21.716436]], "positions": [[0.203464, 1.845783, 0.0], [0.203464, 1.845783, 3.165765], [0.203464, 1.845783, 6.33153], [0.203464, 1.845783, 9.497295], [2.67586, 1.873616, 3.165765], [2.67586, 1.873616, 6.33153], [2.67586, 1.873616, 9.497295], [0.049843, 5.74516, 0.0], [0.049843, 5.74516, 3.165765], [0.049843, 5.74516, 6.33153], [0.049843, 5.74516, 9.497295], [2.825002, 6.118782, 3.165765], [2.825002, 6.118782, 6.33153], [2.825002, 6.118782, 9.497295], [0.179458, 10.02687, 0.0], [0.179458, 10.02687, 3.165765], [0.179458, 10.02687, 6.33153], [0.179458, 10.02687, 9.497295], [2.751245, 10.048528, 3.165765], [2.751245, 10.048528, 6.33153], [2.751245, 10.048528, 9.497295], [4.339961, 0.11527, 1.582882], [4.339961, 0.11527, 4.748647], [4.339961, 0.11527, 7.914412], [1.483257, 3.700347, 1.582882], [1.483257, 3.700347, 4.748647], [1.483257, 3.700347, 7.914412], [1.483257, 3.700347, 11.080177], [4.283417, 3.840409, 1.582882], [4.283417, 3.840409, 4.748647], [4.283417, 3.840409, 7.914412], [-1.41233, 8.013077, 1.582882], [-1.41233, 8.013077, 4.748647], [-1.41233, 8.013077, 7.914412], [-1.41233, 8.013077, 11.080177], [1.376556, 8.134524, 1.582882], [1.376556, 8.134524, 4.748647], [1.376556, 8.134524, 7.914412], [-1.459439, 11.873457, 1.582882], [-1.459439, 11.873457, 4.748647], [-1.459439, 11.873457, 7.914412], [-1.459439, 11.873457, 11.080177], [2.944301, 4.003379, 0.0], [2.944301, 4.003379, 3.165765], [2.944301, 4.003379, 6.33153], [2.944301, 4.003379, 9.497295], [-0.081469, 7.884607, 3.165765], [-0.081469, 7.884607, 6.33153], [-0.081469, 7.884607, 9.497295], [1.30467, 1.785459, 1.582882], [1.30467, 1.785459, 4.748647], [1.30467, 1.785459, 7.914412], [1.595114, 10.135021, 1.582882], [1.595114, 10.135021, 4.748647], [1.595114, 10.135021, 7.914412], [1.595114, 10.135021, 11.080177], [4.351385, 1.062431, 0.0], [4.351385, 1.062431, 3.165765], [4.351385, 1.062431, 6.33153], [4.351385, 1.062431, 9.497295], [-1.442604, 10.926703, 3.165765], [-1.442604, 10.926703, 6.33153], [-1.442604, 10.926703, 9.497295], [0.000137, 4.782432, 1.582882], [0.000137, 4.782432, 4.748647], [0.000137, 4.782432, 7.914412], [2.871512, 7.081836, 1.582882], [2.871512, 7.081836, 4.748647], [2.871512, 7.081836, 7.914412], [2.871512, 7.081836, 11.080177], [0.15384, 1.95406, 12.599643], [0.15384, 1.95406, 15.638574], [0.15384, 1.95406, 18.677505], [2.766487, 2.062662, 12.599643], [2.766487, 2.062662, 15.638574], [2.766487, 2.062662, 18.677505], [2.766487, 2.062662, 0.0], [0.036774, 5.905395, 12.599643], [0.036774, 5.905395, 15.638574], [0.036774, 5.905395, 18.677505], [2.84716, 5.994374, 12.599643], [2.84716, 5.994374, 15.638574], [2.84716, 5.994374, 18.677505], [2.84716, 5.994374, 0.0], [0.117447, 9.837107, 12.599643], [0.117447, 9.837107, 15.638574], [0.117447, 9.837107, 18.677505], [2.730094, 9.945709, 12.599643], [2.730094, 9.945709, 15.638574], [2.730094, 9.945709, 18.677505], [2.730094, 9.945709, 0.0], [4.309693, 0.04449, 11.080177], [4.309693, 0.04449, 14.119108], [4.309693, 0.04449, 17.158039], [4.309693, 0.04449, 20.19697], [1.57998, 3.887223, 14.119108], [1.57998, 3.887223, 17.158039], [1.57998, 3.887223, 20.19697], [4.192627, 3.995825, 11.080177], [4.192627, 3.995825, 14.119108], [4.192627, 3.995825, 17.158039], [4.192627, 3.995825, 20.19697], [-1.308693, 7.903944, 14.119108], [-1.308693, 7.903944, 17.158039], [-1.308693, 7.903944, 20.19697], [1.303954, 8.012546, 11.080177], [1.303954, 8.012546, 14.119108], [1.303954, 8.012546, 17.158039], [1.303954, 8.012546, 20.19697], [-1.425759, 11.855279, 14.119108], [-1.425759, 11.855279, 17.158039], [-1.425759, 11.855279, 20.19697], [2.983887, 4.061075, 12.599643], [2.983887, 4.061075, 15.638574], [2.983887, 4.061075, 18.677505], [-0.099953, 7.838694, 12.599643], [-0.099953, 7.838694, 15.638574], [-0.099953, 7.838694, 18.677505], [-0.099953, 7.838694, 0.0], [1.36258, 1.88881, 11.080177], [1.36258, 1.88881, 14.119108], [1.36258, 1.88881, 17.158039], [1.36258, 1.88881, 20.19697], [1.521354, 10.01096, 14.119108], [1.521354, 10.01096, 17.158039], [1.521354, 10.01096, 20.19697], [4.352297, 1.077577, 12.599643], [4.352297, 1.077577, 15.638574], [4.352297, 1.077577, 18.677505], [-1.468363, 10.822192, 12.599643], [-1.468363, 10.822192, 15.638574], [-1.468363, 10.822192, 18.677505], [-1.468363, 10.822192, 0.0], [-0.00583, 4.872308, 11.080177], [-0.00583, 4.872308, 14.119108], [-0.00583, 4.872308, 17.158039], [-0.00583, 4.872308, 20.19697], [2.889764, 7.027461, 14.119108], [2.889764, 7.027461, 17.158039], [2.889764, 7.027461, 20.19697]]}, "structure_after_relaxing_A": {"symbols": ["O", "O", "O", "O", "O", "O", "O", "O", "O", "O", "O", "O", "O", "O", "O", "O", "O", "O", "O", "O", "O", "O", "O", "O", "O", "O", "O", "O", "O", "O", "O", "O", "O", "O", "O", "O", "O", "O", "O", "O", "O", "O", "In", "In", "In", "In", "In", "In", "In", "Al", "Al", "Al", "Ga", "Ga", "Ga", "Ga", "Ga", "Ga", "Ga", "Ga", "Ga", "Ga", "Ga", "Ga", "Ga", "Ga", "Ga", "Ga", "Ga", "Ga", "O", "O", "O", "O", "O", "O", "O", "O", "O", "O", "O", "O", "O", "O", "O", "O", "O", "O", "O", "O", "O", "O", "O", "O", "O", "O", "O", "O", "O", "O", "O", "O", "O", "O", "O", "O", "O", "O", "O", "O", "O", "O", "Ga", "Ga", "Ga", "Ga", "Ga", "Ga", "Ga", "Ga", "Ga", "Ga", "Ga", "Ga", "Ga", "Ga", "Ga", "Ga", "Ga", "Ga", "Ga", "Ga", "Ga", "Ga", "Ga", "Ga", "Ga", "Ga", "Ga", "Ga"], "cell": [[5.809, 0.0, 0.0], [-2.925066, 11.899769, 0.0], [0.0, 0.0, 21.716436]], "positions": [[0.16468, 1.888785, 0.112418], [0.201851, 1.841334, 3.182829], [0.203464, 1.845783, 6.33153], [0.167611, 1.892505, 9.420476], [2.677884, 1.891467, 3.164474], [2.67586, 1.873616, 6.33153], [2.693182, 1.909323, 9.439787], [0.041541, 5.89614, 0.047809], [0.081246, 5.763322, 3.191717], [0.049843, 5.74516, 6.33153], [0.032933, 5.726742, 9.482138], [2.87005, 6.166148, 3.144926], [2.825002, 6.118782, 6.33153], [2.844207, 6.156693, 9.489887], [0.125903, 9.880987, 0.027698], [0.170071, 10.009546, 3.172725], [0.179458, 10.02687, 6.33153], [0.167774, 9.990095, 9.496078], [2.755935, 10.000765, 3.168372], [2.751245, 10.048528, 6.33153], [2.745819, 10.002434, 9.481704], [4.319267, 0.064032, 1.621034], [4.339961, 0.11527, 4.748647], [4.332091, 0.088553, 7.899455], [1.49301, 3.741815, 1.591646], [1.483257, 3.700347, 4.748647], [1.500804, 3.715115, 7.917932], [1.539203, 3.826089, 11.143992], [4.31655, 3.892234, 1.592315], [4.283417, 3.840409, 4.748647], [4.275509, 3.848176, 7.923116], [-1.326815, 7.986984, 1.443156], [-1.41233, 8.013077, 4.748647], [-1.406509, 8.028328, 7.927844], [-1.362842, 7.955403, 11.210702], [1.327879, 8.096671, 1.507457], [1.376556, 8.134524, 4.748647], [1.360214, 8.124214, 7.925059], [-1.459768, 11.869205, 1.601034], [-1.459439, 11.873457, 4.748647], [-1.460659, 11.878225, 7.912514], [-1.440366, 11.840881, 11.04663], [2.990856, 4.036002, -0.004157], [2.952302, 4.041998, 3.157538], [2.944301, 4.003379, 6.33153], [2.971981, 4.047876, 9.536025], [-0.09931, 7.87521, 3.133784], [-0.081469, 7.884607, 6.33153], [-0.105466, 7.844927, 9.541719], [1.32529, 1.808559, 1.633366], [1.30467, 1.785459, 4.748647], [1.323311, 1.804458, 7.887207], [1.556038, 10.076691, 1.609804], [1.595114, 10.135021, 4.748647], [1.58349, 10.105361, 7.899869], [1.551434, 10.073616, 11.034669], [4.346576, 1.038528, 0.068583], [4.346994, 1.06692, 3.172251], [4.351385, 1.062431, 6.33153], [4.343491, 1.050143, 9.461867], [-1.454181, 10.915396, 3.176102], [-1.442604, 10.926703, 6.33153], [-1.454855, 10.894166, 9.465875], [0.026963, 4.854747, 1.580711], [0.000137, 4.782432, 4.748647], [0.004256, 4.771054, 7.904391], [2.894196, 7.135789, 1.55776], [2.871512, 7.081836, 4.748647], [2.87297, 7.097965, 7.905085], [2.876354, 7.057606, 11.10771], [0.156732, 1.921226, 12.579859], [0.15384, 1.95406, 15.638574], [0.155613, 1.912208, 18.683894], [2.752646, 2.039572, 12.603809], [2.766487, 2.062662, 15.638574], [2.755398, 2.05194, 18.684415], [2.698436, 1.908927, 0.100064], [0.044983, 5.924116, 12.588623], [0.036774, 5.905395, 15.638574], [0.061557, 5.937622, 18.663577], [2.832402, 5.968644, 12.591047], [2.84716, 5.994374, 15.638574], [2.851717, 6.006103, 18.697398], [2.831863, 6.118727, 0.041357], [0.123769, 9.865836, 12.604235], [0.117447, 9.837107, 15.638574], [0.117111, 9.850983, 18.677313], [2.719412, 9.988442, 12.584086], [2.730094, 9.945709, 15.638574], [2.722265, 9.947208, 18.693693], [2.723839, 9.997139, 0.051647], [4.324624, 0.085646, 11.035112], [4.308095, 0.055762, 14.113874], [4.309693, 0.04449, 17.158039], [4.311699, 0.062163, 20.223043], [1.572779, 3.883092, 14.125951], [1.57998, 3.887223, 17.158039], [1.529968, 3.848583, 20.126396], [4.237391, 3.927911, 11.201753], [4.198448, 3.99684, 14.139364], [4.192627, 3.995825, 17.158039], [4.272366, 3.961909, 20.067028], [-1.316467, 7.901159, 14.140093], [-1.308693, 7.903944, 17.158039], [-1.286996, 7.917748, 20.187263], [1.333541, 8.069809, 11.149818], [1.308885, 8.017027, 14.123554], [1.303954, 8.012546, 17.158039], [1.302986, 8.044342, 20.210268], [-1.428757, 11.847391, 14.115776], [-1.425759, 11.855279, 17.158039], [-1.439125, 11.833272, 20.220586], [2.969999, 4.02269, 12.647874], [2.983887, 4.061075, 15.638574], [2.974511, 4.049483, 18.643624], [-0.089976, 7.873513, 12.64756], [-0.099953, 7.838694, 15.638574], [-0.093781, 7.865623, 18.664138], [-0.08107, 7.882664, -0.017583], [1.311874, 1.838329, 11.017425], [1.355954, 1.869922, 14.107901], [1.36258, 1.88881, 17.158039], [1.308973, 1.842445, 20.238244], [1.524625, 10.032442, 14.112213], [1.521354, 10.01096, 17.158039], [1.523258, 10.045538, 20.230338], [4.342384, 1.078412, 12.581491], [4.352297, 1.077577, 15.638574], [4.337521, 1.074736, 18.686092], [-1.46575, 10.830127, 12.581351], [-1.468363, 10.822192, 15.638574], [-1.47585, 10.827526, 18.68564], [-1.462116, 10.850836, 0.064748], [-0.00641, 4.837961, 11.104519], [-0.006267, 4.882634, 14.112658], [-0.00583, 4.872308, 17.158039], [0.009486, 4.917171, 20.183337], [2.887701, 7.016184, 14.112063], [2.889764, 7.027461, 17.158039], [2.897212, 7.083788, 20.195041]]}}, "run_times": ["r²SCAN relaxation of a strained layer in the DFT code, 2 runs (20 atoms): 35 to 43 s each on 16 vCPUs (AMD EPYC, Intel Xeon).", "r²SCAN bands and permittivity of a strained layer in the DFT code, 2 runs (20 atoms): 545 to 620 s each on 16 vCPUs (Intel Xeon).", "r²SCAN, HSE06, dielectric-dependent hybrid and spin–orbit levels of a strained layer in the DFT code, 2 runs (20 atoms): 74 to 257 s each on 16 vCPUs (AMD EPYC, Intel Xeon).", "r²SCAN relaxation of the superlattice (140 atoms): 125 s on 16 vCPUs (AMD EPYC)."]}